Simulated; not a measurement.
{"formula": "SrGeP2", "space_group": "C2/c", "property": "relaxed structure and formation energy", "method": {"name": "r²SCAN", "program": "dft", "known_error": "On compounds other than oxides and halides in our tests, it missed measured formation enthalpies by 0.06 eV per atom and volumes by 1.6% on average. Its competing phases and elements may have used any of our builds. Put on one zero, their energies agreed within 0.13 meV per atom in nine of ten, but about one magnetic run in fifty ended in another state."}, "notes": ["A learned potential took the relaxation's first steps, and DFT finished it. No distortion of lower symmetry was looked for, except any that an order of spins or orbitals brings, so the crystal may be unstable against one.", "The hull is built from a list of measured and predicted phases of these elements, in the same method. Most of those were relaxed by a learned potential and then loosely by DFT, which in a few left the potential's cell as it was.", "A label such as Sr1 counts that element's sites, in the structure's order.", "The formation energy is relative to fcc Sr (ferromagnetic in r²SCAN, unlike the real metal; the moments lower that metal by about 8 meV per Sr atom), diamond Ge and black P (measured enthalpies usually start from red P or else from white P, which lies higher).", "The gap in r²SCAN is typically 20 to 30% too narrow, by our tests."], "structure": {"cell": {"a": 10.6, "b": 10.542, "c": 14.152, "beta": 100.62}, "sites": [["Sr", "8f", 0.0187, 0.1719, 0.3918], ["Sr", "8f", 0.2037, 0.4539, 0.1185], ["Ge", "8f", 0.1028, 0.1875, 0.6581], ["Ge", "8f", 0.1441, 0.4369, 0.8393], ["P", "4e", 0, 0.4187, 0.25], ["P", "4e", 0, 0.9437, 0.25], ["P", "8f", 0.0274, 0.3323, 0.9407], ["P", "8f", 0.1901, 0.045, 0.5605], ["P", "8f", 0.2392, 0.194, 0.2467]], "relaxed_in": "r²SCAN", "before_relaxation": {"source": "a calculated one from the Alexandria database", "space_group": "C2/c", "cell": {"a": 10.679, "b": 10.601, "c": 14.192, "beta": 100.54}, "sites": [["Sr", "8f", 0.0172, 0.1708, 0.3922], ["Sr", "8f", 0.2042, 0.4542, 0.1198], ["Ge", "8f", 0.1032, 0.1877, 0.6576], ["Ge", "8f", 0.1433, 0.4374, 0.8398], ["P", "4e", 0, 0.4157, 0.25], ["P", "4e", 0, 0.9439, 0.25], ["P", "8f", 0.0223, 0.3373, 0.9415], ["P", "8f", 0.1871, 0.0411, 0.5596], ["P", "8f", 0.2382, 0.1943, 0.2459]]}}, "values": {"formation_energy_eV_per_atom": -0.699, "energy_above_hull_meV_per_atom": 42, "cohesive_energy_eV_per_atom": 3.81, "band_gap_eV": 1.2, "gap_is_direct": false, "least_direct_gap_eV": 1.24, "density_g_per_cm3": 3.8, "volume_Å3_per_atom": 24.29, "magnetic_order": "none", "dimensions_of_bonding": 3, "is_polar": false, "nearest_neighbours_Å": {"Ge–P": 2.31, "Sr–P": 3.02}, "neighbours": {"Sr1": "7 P at 3.02 to 3.39 Å", "Sr2": "7 P at 3.11 to 3.34 Å", "Ge1 and Ge2": "4 P at 2.31 to 2.35 Å [GeP₄ tetrahedron, angles 101 to 117°]", "P1, P2 and P5": "2 Ge at 2.31 to 2.35 Å (99 to 106° apart) and 4 Sr at 3.06 to 3.39 Å", "P3 and P4": "2 Ge at 2.34 Å (105 to 107° apart) and 3 Sr at 3.02 to 3.34 Å"}, "shortest_distances_of_other_pairs_Å": {"Sr–Ge": 3.5, "Ge–Ge": 3.59, "Sr–Sr": 3.76}, "lowest_mixture_of_other_formulas": [{"formula": "Sr3Ge2P4", "space_group": "P2_1/c", "share_of_atoms": 0.45, "formation_energy_eV_per_atom": -0.951, "structure_is_from": "the Materials Project"}, {"formula": "SrP3", "space_group": "C2/m", "share_of_atoms": 0.4, "formation_energy_eV_per_atom": -0.784, "structure_is_from": "the Materials Project"}, {"formula": "Ge", "share_of_atoms": 0.15}], "energy_above_that_mixture_meV_per_atom": 42}, "notes_on_the_results": {"notes": ["Through its 7 P, Sr1 shares faces with 3 Sr, edges with 3 Sr and 3 Ge, and corners with 2 Sr and 8 Ge. Through its 7 P, Sr2 shares faces with 2 Sr, edges with 3 Sr and 5 Ge, and corners with 6 Sr and 4 Ge. Through its 4 P, each Ge shares edges with 4 Sr, and corners with 6 Sr and 4 Ge (Ge–P–Ge 99 to 107°).", "Another structure of this formula, one built by analogy in space group I-42d, lies 20 meV per atom above the crystal.", "No moments survive from a start with parallel spins.", "The band gap is indirect, from a point near k = (0.19, 0.17, −0.11) to a point near k = (0.02, 0, 0.23). At their nearest, the two edges' k-points lie 0.18 Å⁻¹ apart. The least direct gap lies at Γ. Here k is in the reciprocal axes of the conventional cell."]}, "run_times": {"relaxation_and_ground_state": ["The learned potential PET-MAD, first guess at the structure, which DFT may not use (32 atoms): 13 s on 4 vCPUs (AMD EPYC).", "r²SCAN single point, 2 runs (32 atoms): 14 s (16 k-points, spin-polarised) and 16 s (50 k-points) on 16 vCPUs (AMD EPYC).", "r²SCAN relaxation (32 atoms, 16 k-points, 6 steps): 18 s on 16 vCPUs (AMD EPYC).", "r²SCAN single point with band energies, 3 runs (32 atoms, 16 k-points): from 17 s (bands at 25 k-points) to 27 s (bands at 52 k-points) on 16 vCPUs (AMD EPYC), summing to 69 s.", "Together these used 32 vCPU-minutes."]}}